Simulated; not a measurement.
{"step": "CH3CCH2* → CH2CCH2* + H*", "face": "η₂-CuAl(001)", "about": "Part of a network of reactions for the thermal atomic layer deposition of CuAl on itself. The slab was cut from the crystal at rev-vdW-DF2's lattice (a = 12.064, b = 4.085, c = 6.914 Å), and is 11.3 Å thick, with its lowest 70% of atoms held and Al and Cu outermost. That cell is monoclinic, with β = 124.9°. In rev-vdW-DF2 it had the lowest surface energy of 43 endings of 6 low-index faces that aren't polar, each in its smallest cell, at chemical potentials midway between those of the film's equilibria with its two neighbouring solids. In rev-vdW-DF2's tests of this slab with Cl, CO and an adatom, a finer k-mesh than the energies' moved an energy of adsorption by up to 0.02 eV (1.6%), a wider cell (where the site was the same) by 0.01 eV (1.1%), and more held layers by 0.05 eV (3.6%), where the percentages are of those energies' mean size. The film is taken to be this form of the crystal, though it may grow in another, or be amorphous.", "method": "Plane-wave PAW DFT in our DFT code. rev-vdW-DF2 made the structures and vibrations, from starts that learned potentials proposed, and r²SCAN+rVV10, optB88-vdW and RPBE are single points on those structures. optB88-vdW is close kin to rev-vdW-DF2, so their agreement shows little, and RPBE has no dispersion, so it binds large fragments too weakly. A star marks what is adsorbed. Each fragment is alone in its cell on a clean face, where a film that grows is crowded and rough. Energies are electronic, with no zero-point energy unless they say so. The slab is Al60Cu55, with its lowest 80 atoms held, in a cell of 1.23 nm² by 27.5 Å, with a dipole correction. Its k-mesh is 2×2 shifted for structures and 3×3 shifted for energies, which are extrapolated from a Gaussian smearing of 0.2 eV. Each energy had a search for lower electronic states. rev-vdW-DF2's also tested for a magnet, and the other methods have spin only where it found one. Wavenumbers are with the slab held still, so by the reduced mass the stretch of a bond to one of its atoms is too low, by up to about half where that atom is much the lighter. Reactants and products are each at their lowest found, and apart, from runs that aren't among those timed here. Atoms count as bonded within 1.22 times the sum of their covalent radii plus 0.1 Å, and hollows of different stacking aren't told apart.", "search": "The learned potential PET-MAD began 18 scans and 40 guesses with the bonds half made, and refined the lowest, which it also tried at 24 other places. Another learned potential climbed from 32 copies of the lowest tops. DFT tried 3 of the lowest paths, and a lower one may exist. Moves between sites and conformers are taken to be faster than the step. One calculator jumped between all these structures, which is the likely cause of any warning on its trajectory's energy.", "known_errors": ["Against 15 barriers of small molecules on Ru, Rh, Ir and NiAl, derived from measurements (three are those of functionals that match molecular beams, one of them RPBE), the mean absolute error was 0.41 eV (46% of the mean size) in rev-vdW-DF2, 0.50 (55%) in r²SCAN+rVV10, 0.35 (39%) in optB88-vdW and 0.16 (18%) in RPBE. On average rev-vdW-DF2 put the 7 from the gas 0.56 eV (77%) too low, the 5 splittings on the surface 0.29 eV (31%) too low and the 3 recombinations 0.28 eV (22%) too high. In rev-vdW-DF2, 29 differences between them of over 0.2 eV (0.87 on average) were 58% off, and 86% had the right sign. So rev-vdW-DF2 missed our pass mark (0.2 eV and 25%, with differences under 50% off and 85% right in sign). RPBE met it. Trends between faces are barely tested. No measured case had a halogen, a precursor or a large ligand, or was on Mo or a silicide.", "A random 162 steps were searched again on PET-MAD alone, about three times as hard and from another seed. In rev-vdW-DF2 its top was over 0.1 eV lower (about 14% of a typical barrier) in 24, and that much higher in 11. Only 10 of the lower ones were converged saddles that lead to the products, and those were at most 0.5 eV lower.", "As a test of the program alone, VASP made r²SCAN+rVV10 single points on the same structures for 1099 steps of smaller fragments without spin. Its barriers differed from our DFT code's by a mean 0.004 eV (0.6% of their mean size), and by at most 0.03."], "outcome": "The top is a saddle that was converged on DFT's forces, with a negative curvature along its mode. DFT relaxations from its two sides gave the structures before and after it. Those could stop at 0.05 eV/Å, so either may be a shelf and no true minimum.", "top_above_the_reactants_eV": {"rev-vdW-DF2": 0.73, "r²SCAN+rVV10": 0.78, "optB88-vdW": 0.75, "RPBE": 0.84, "range": "0.11 eV, 14% of their mean size (0.05 eV without RPBE)"}, "reaction_energy_eV": {"rev-vdW-DF2": -0.35, "r²SCAN+rVV10": -0.28, "optB88-vdW": -0.45, "RPBE": -0.25, "range": "0.20 eV, 60% of their mean size (0.17 eV without RPBE)", "signs": "agree"}, "rates": {"about": "By transition-state theory, at kT/h over the highest in free energy of the top and the two sides, with no tunnelling, diffusion or count of equivalent paths. Where two fragments meet, a constant is per site, and is to be multiplied by both coverages. The adsorbate's atoms vibrate harmonically on a rigid slab, with imaginary modes and those under 50 cm⁻¹ raised to that, which understates the entropy of what is loosely bound.", "°C": [200, 300, 400], "forward": {"rev-vdW-DF2_zero_point_change_to_the_top_eV": -0.16, "rev-vdW-DF2_prefactor_over_the_top_at_300_°C_per_s": "1.6e+12", "log10_rate_constant_per_s": {"rev-vdW-DF2": [6.1, 7.2, 8.0], "r²SCAN+rVV10": [5.6, 6.8, 7.6], "optB88-vdW": [5.9, 7.0, 7.8], "RPBE": [4.9, 6.2, 7.1], "range": [1.2, 1.0, 0.9], "range_without_RPBE": [0.5, 0.4, 0.4]}}, "backward": {"rev-vdW-DF2_zero_point_change_to_the_top_eV": -0.04, "rev-vdW-DF2_prefactor_over_the_top_at_300_°C_per_s": "9.3e+12", "log10_rate_constant_per_s": {"rev-vdW-DF2": [1.8, 3.8, 5.2], "r²SCAN+rVV10": [2.0, 4.0, 5.3], "optB88-vdW": [0.6, 2.8, 4.3], "RPBE": [1.7, 3.7, 5.1], "range": [1.4, 1.2, 1.0], "range_without_RPBE": [1.4, 1.2, 1.0]}}}, "in_rev-vdW-DF2": {"apart": {"CH3CCH2*": "C to 1 Al (×2)", "CH2CCH2*": "C to 1 Al (×3)", "H*": "H to 1 Al"}, "along_the_path": {"before": {"eV_against_the_top_on_the_structures_mesh": -0.68, "parting_C5–H7_Å": 1.11, "bonded": "C to 1 Al (×2)"}, "top": {"eV_against_the_top_on_the_structures_mesh": 0.0, "parting_C5–H7_Å": 1.59, "bonded": "C to 1 Al (×2); H to 1 Al"}, "after": {"eV_against_the_top_on_the_structures_mesh": -0.78, "parting_C5–H7_Å": 2.59, "bonded": "C to 1 Al (×3); H to 1 Al and 1 Cu"}}, "at_the_top": {"bonds_to_the_slab_Å": {"C1–Al(s)": [2.13], "C4–Al(s)": [2.02], "H7–Al(s)": [1.84]}, "own_bonds_Å": {"C1–H2": 1.1, "C1–H3": 1.1, "C1–C4": 1.44, "C4–C5": 1.4, "C5–H6": 1.1, "C5–H8": 1.1}, "bader_charge_e": -1.5, "bader_charges_e": {"C1": -0.51, "H2": 0.01, "H3": 0.0, "C4": -0.59, "C5": -0.14, "H6": -0.0, "H7": -0.29, "H8": 0.03}, "work_function_eV": {"clean": 4.09, "with_it": 4.12}, "largest_move_of_a_slab_atom_Å": 0.51, "wavenumbers_cm-1": "1076i 122 171 239 258 336 453 511 657 727 776 867 964 981 1008 1182 1195 1313 1411 1438 2929 2956 2996 3018", "structure_Å": "C1 0.00 0.00 2.05; H2 -0.26 -0.65 2.91; H3 1.09 0.16 1.97; C4 -0.84 1.14 1.82; C5 -2.16 1.07 2.30; H6 -2.82 1.95 2.20; H7 -2.71 -0.02 1.29; H8 -2.41 0.43 3.15; Al(s) -0.21 -1.12 0.25; Al(s) -0.42 2.34 0.25; Al(s) -3.72 0.78 -0.03"}}, "run_times": ["a search for a fragment's poses with the learned potential PET-MAD (123 atoms): 617 s on 16 vCPUs (AMD EPYC).", "a search for a step's saddles with the learned potential PET-MAD (123 atoms): 696 s on 16 vCPUs (AMD EPYC).", "rev-vdW-DF2 search for a saddle and its ends in our DFT code, with the learned potential PET-MAD choosing the steps, 2 runs (123 atoms): 858 to 919 s each on 16 vCPUs (AMD EPYC, Intel Xeon).", "rev-vdW-DF2 relaxation of a slab in our DFT code (115 atoms): 109 s on 16 vCPUs (Intel Xeon).", "rev-vdW-DF2 single point on a slab in our DFT code, with a search for lower electronic states, 3 runs (115 to 123 atoms): 61 to 696 s each on 16 vCPUs (AMD EPYC, Intel Xeon).", "r²SCAN+rVV10 single point on a slab in our DFT code, with a search for lower electronic states, 2 runs (115 to 123 atoms): 171 to 223 s each on 16 vCPUs (AMD EPYC).", "optB88-vdW single point on a slab in our DFT code, with a search for lower electronic states, 2 runs (115 to 123 atoms): 96 to 266 s each on 16 vCPUs (AMD EPYC, Intel Xeon).", "RPBE single point on a slab in our DFT code, with a search for lower electronic states, 2 runs (115 to 123 atoms): 43 to 112 s each on 16 vCPUs (AMD EPYC, Intel Xeon).", "searches for saddles and their ends with a learned potential, and not DFT (123 atoms): 17 s on one shared H100.", "rev-vdW-DF2 force constants of an adsorbate by finite differences in our DFT code, 2 runs (123 atoms): 728 to 1,065 s each on 16 vCPUs (AMD EPYC, Intel Xeon)."]}